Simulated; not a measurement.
{"property": "core-level binding energies and their shifts (XPS)", "surface": "hydroxylated α-Al₂O₃(0001), with 15.3 bridging OH per nm²", "species": "MeSO3H (methanesulfonic acid), after a reaction on the surface. It is split into CH3O3S (with no bond to the surface) and H (bonded to the surface's O). Within the adsorbate 1 O–H bond opened.", "structure_from": "r²SCAN+rVV10 in our DFT code relaxed it, after a search with a learned potential. That search was for the whole adsorbate and met this product on the way, so other products may lie lower, and the barrier to it wasn't calculated. In that functional it lies at -1.52 eV from the clean slab and the free adsorbate.", "series": ["Core levels of the products of the adsorption of MeSO3H on hydroxylated crystalline oxides, changing the oxide", "Core levels of the products of the adsorption of MeSO3H on the metals, nitrides and oxides that meet in selective deposition, changing the surface"], "slab": "The slab was cut from the bulk crystal, with 4 Al–O₃–Al layers, of which the lowest is held. Each outer Al was replaced by three H. Its back is bare and relaxed. Here its cell has 49 Al, 87 O, 25 H, C and S in all, on 1.37 nm², which makes 0.73 of the added species per nm².", "definition": "A binding energy is the energy that takes one electron out of that atom's core shell, with the other electrons relaxed and the nuclei held, as in the main line of an X-ray photoelectron spectrum (XPS). It counts from the clean face's vacuum level, with the substrate's own lines held where they are on the clean face, as spectra are aligned in practice. A measured spectrum counts from the sample's Fermi level, and so lies several eV lower, so it's the distances between the lines here, the substrate's included, that compare with one. A shift is this line less the other, so that a positive one is a higher binding energy. Its initial-state part is the change in the depth of the shell's Kohn–Sham level without a hole, and its final-state part is the rest, which is negative where the hole is better screened. Satellites, multiplets and vibrations are left out.", "method": "Plane-wave PAW DFT in VASP 6.6.1, in r²SCAN, HSE06 and PBEsol, all on that one structure, with a cutoff of 450 eV, real-space projectors, Gaussian smearing of 0.05 eV, the Γ point, and the Coulomb kernel cut off across the vacuum. The PAW files are Al_GW, O, H, C and S_GW. Each energy is the difference of two self-consistent total energies, with and without the hole (ΔSCF). The hole is spherical and has no spin, and the rest of the core is frozen. The runs have no spin. The electron leaves the slab. Our own classical correction turns the thin slab, with a hole in every cell, into a thick solid with one hole. It treats the hole as a charge in a layered dielectric (after Komsa and Pasquarello, Phys. Rev. Lett. 110, 095505, 2013), whose permittivity is the slab's own answer to a field in r²SCAN. With a hole the bands' fillings are held, with few or no empty bands, so VASP's warnings of too few bands and of their order are expected. The energy is minimised until a step gains under 3 meV, or for at most 16 steps (twice, if those still gain over 30), in PBEsol from the ground state's orbitals, and then in each other functional from the last one's. That aims at the state which grows out of the ground state, though where the hole pulls an empty level down, electrons can drift into it. Charges are Bader's, from critic2, and count the hole's own. They're only a rough guide to a shift, since a hole makes its atom's basin swell, and the border between two atoms of one element moves easily. So a species' gain of Bader electrons overstates what the hole draws from the slab, most of all where its atom is bonded to the surface. A bond here is a distance within about 0.4 Å of the sum of two covalent radii.", "scale": "The calculation gives only differences, so each functional is made to match one measured line of each element, which no shift depends on: S 2p3/2 at 170.2 eV in H2S gas (as given by Jolly, 1980); O 1s at 539.9 eV in H2O gas (as given by Ozaki et al., 2016); C 1s at 290.84 eV in CH4 gas (as given by Wang and Chong, 2025); Al 2p3/2 at 72.7 eV from the Fermi level in aluminium (as given by Preobrajenski et al., 2021), with HSE06 made to match r²SCAN on AlCl3 gas instead. ", "known_errors": "Our lab check was on OH, water and small molecules on oxides, half of them on TiO₂. r²SCAN missed 14 measured shifts between two lines of one element in one sample by 0.30 eV on average, or 11% of their mean size (HSE06 by 0.31 eV and PBEsol by 0.29 eV), and by 1.1 at most, and had the right sign in 14 of the 14 of 0.2 eV or more. It missed 4 distances between lines of unlike elements by 0.34 eV on average, or 0.16% (HSE06 by 0.26 eV and PBEsol by 0.53 eV), and by 0.5 at most. That met our own marks. It had no case like this one, with such a species on this sort of substrate, so these values' errors may be larger. The scale of Al is set in a metallic crystal, and carries over to other materials less well. On such scales r²SCAN's binding energies of gases were off from measurements by -0.1 to +0.1 eV for Sn, -1.2 to -0.3 eV for Ti, -1.1 to -0.3 eV for Cr, +0.3 to +0.4 eV for Fe and +0.2 to +0.9 eV for Co (at most 0.3%), and no other element was tested. A distance between such a line and another element's has that error too, and shifts between like compounds should be surer. On the molecules by which we chose the PAW files, r²SCAN's shifts differed on average from those of all-electron PySCF, whose whole core relaxes, by 0.29 eV for S (6%; 6 molecules; 0.05 eV in the final-state part alone), 0.03 eV for O (2%; 8 molecules; 0.05 eV in the final-state part alone), 0.05 eV for C (1%; 10 molecules; 0.03 eV in the final-state part alone) and 0.15 eV for Al (6%; 6 molecules; 0.09 eV in the final-state part alone). In tests on a few insulators and semiconductors, a line moved by 0.03 eV on average and 0.16 at most with the holes twice as far apart, at the same coverage (21 holes, in PBEsol); by 0.03 eV on average and 0.10 at most with a thicker slab (9 holes, in PBEsol); by 0.01 eV on average and 0.08 at most with a finer k-mesh (15 holes, in PBEsol); by 0.03 eV on average and 0.13 at most with a cutoff of 600 eV and exact projectors (9 holes, in r²SCAN). Between our thin slabs of one compound, the distance of the substrate's own lines from each other varies by up to about 0.4 eV (0.7 in SrTiO₃). No shift of a surface species from a free molecule was checked against measurements, and such a one also has the error of the face's vacuum level. The lines are for this coverage, and include the field of the species in the other cells. In three PBEsol tests outside metals, a quarter of the coverage moved a line by 0.14 to 0.37 eV, or 14 to 27% of the species' change to the vacuum level. A line also depends on its structure: bonds 0.02 Å shorter moved one molecule's Hf 4f by 0.22 eV.", "substrate": {"about": "Its own lines are of a hole on one atom near the clean slab's middle, which is only 4 Å under its outermost atoms, moved by their initial-state shifts to the mean of that element's atoms there.", "binding_energy_eV": {"Al 2p3/2": {"r²SCAN": 77.52, "HSE06": 77.42, "PBEsol": 77.28}, "O 1s": {"r²SCAN": 534.24, "HSE06": 534.16, "PBEsol": 534.34}}, "standard_deviation_of_those_atoms'_levels_in_r²SCAN_eV": {"Al": 0.13, "O": 0.04}, "electronic_permittivity_in_the_slab's_middle_in_r²SCAN": 3.1, "change_of_the_vacuum_level_from_the_clean_face's_in_r²SCAN_eV": 0.36}, "lines": [{"line": "S 2p3/2", "atom": "S1", "which_is": "S in CH3O3S (which has no bond to the surface), bonded to 3 O and C", "atoms_like_it_with_itself": 1, "bond_lengths_ang": {"O": [1.45, 1.46, 1.5], "C": [1.77]}, "hydrogen_bonds": ["accepted from O, 2.34 Å from the H"], "height_over_the_clean_face's_outermost_heavy_atom_ang": 3.0, "binding_energy_eV": {"r²SCAN": 172.37, "HSE06": 172.53, "PBEsol": 172.06}, "shifts": [{"from": "free MeSO3H's S bonded to 3 O and C", "eV": {"r²SCAN": -2.49, "HSE06": -2.55, "PBEsol": -2.49}, "initial-state_part_in_r²SCAN_eV": -1.43, "final-state_part_in_r²SCAN_eV": -1.06}], "in_r²SCAN": {"bader_charge_without_and_with_the_hole_e": [3.24, 2.39], "species'_gain_of_bader_electrons_with_the_hole": 0.09, "correction_for_the_hole's_images_already_included_eV": 2.65}}, {"line": "O 1s", "atom": "O2", "which_is": "O in CH3O3S (which has no bond to the surface), bonded to S", "atoms_like_it_with_itself": 2, "bond_lengths_ang": {"S": [1.45]}, "hydrogen_bonds": ["accepted from O, 1.90 Å from the H"], "height_over_the_clean_face's_outermost_heavy_atom_ang": 2.8, "binding_energy_eV": {"r²SCAN": 535.89, "HSE06": 535.85, "PBEsol": 535.96}, "shifts": [{"from": "the substrate's own line", "eV": {"r²SCAN": 1.65, "HSE06": 1.7, "PBEsol": 1.62}, "initial-state_part_in_r²SCAN_eV": 0.98, "final-state_part_in_r²SCAN_eV": 0.67}, {"from": "free MeSO3H's O bonded to S", "eV": {"r²SCAN": -2.55, "HSE06": -2.6, "PBEsol": -2.56}, "initial-state_part_in_r²SCAN_eV": -1.43, "final-state_part_in_r²SCAN_eV": -1.12}], "in_r²SCAN": {"bader_charge_without_and_with_the_hole_e": [-1.36, -0.75], "species'_gain_of_bader_electrons_with_the_hole": 0.08, "correction_for_the_hole's_images_already_included_eV": 2.63}}, {"line": "O 1s", "atom": "O3", "which_is": "O in CH3O3S (which has no bond to the surface), bonded to S", "atoms_like_it_with_itself": 1, "bond_lengths_ang": {"S": [1.5]}, "hydrogen_bonds": ["accepted from O, 2.20 Å from the H", "accepted from O, 1.47 Å from the H"], "height_over_the_clean_face's_outermost_heavy_atom_ang": 2.3, "binding_energy_eV": {"r²SCAN": 536.14, "HSE06": 536.09, "PBEsol": 536.19}, "shifts": [{"from": "the substrate's own line", "eV": {"r²SCAN": 1.9, "HSE06": 1.93, "PBEsol": 1.85}, "initial-state_part_in_r²SCAN_eV": 1.4, "final-state_part_in_r²SCAN_eV": 0.5}, {"from": "free MeSO3H's O bonded to S", "eV": {"r²SCAN": -2.3, "HSE06": -2.36, "PBEsol": -2.33}, "initial-state_part_in_r²SCAN_eV": -1.02, "final-state_part_in_r²SCAN_eV": -1.28}], "in_r²SCAN": {"bader_charge_without_and_with_the_hole_e": [-1.37, -0.77], "species'_gain_of_bader_electrons_with_the_hole": 0.12, "correction_for_the_hole's_images_already_included_eV": 2.59}}, {"line": "C 1s", "atom": "C4", "which_is": "C in CH3O3S (which has no bond to the surface), bonded to 3 H and S", "atoms_like_it_with_itself": 1, "bond_lengths_ang": {"H": [1.09, 1.09, 1.09], "S": [1.77]}, "height_over_the_clean_face's_outermost_heavy_atom_ang": 4.7, "binding_energy_eV": {"r²SCAN": 290.07, "HSE06": 290.11, "PBEsol": 290.04}, "shifts": [{"from": "free MeSO3H's C bonded to 3 H and S", "eV": {"r²SCAN": -2.06, "HSE06": -2.1, "PBEsol": -2.06}, "initial-state_part_in_r²SCAN_eV": -1.25, "final-state_part_in_r²SCAN_eV": -0.81}], "in_r²SCAN": {"bader_charge_without_and_with_the_hole_e": [-0.15, -1.19], "species'_gain_of_bader_electrons_with_the_hole": 0.08, "correction_for_the_hole's_images_already_included_eV": 2.81}}, {"line": "O 1s", "atom": "O5", "which_is": "surface O bonded to 2 H and 2 Al", "atoms_like_it_with_itself": 1, "bond_lengths_ang": {"H": [1.0, 1.03], "Al": [1.91, 2.07]}, "hydrogen_bonds": ["donated to O, 1.88 Å from the H", "donated to O, 2.06 Å from the H", "donated to S, 2.34 Å from the H", "donated to O, 1.47 Å from the H"], "height_over_the_clean_face's_outermost_heavy_atom_ang": 0.0, "binding_energy_eV": {"r²SCAN": 537.62, "HSE06": 537.56, "PBEsol": 537.51}, "shifts": [{"from": "the substrate's own line", "eV": {"r²SCAN": 3.38, "HSE06": 3.4, "PBEsol": 3.16}, "initial-state_part_in_r²SCAN_eV": 2.59, "final-state_part_in_r²SCAN_eV": 0.79}], "in_r²SCAN": {"bader_charge_without_and_with_the_hole_e": [-1.49, -0.95], "correction_for_the_hole's_images_already_included_eV": 2.28}}], "agreement_of_the_functionals": {"shifts_whose_sign_they_agree_on": 7, "shifts_whose_sign_they_disagree_on": 0, "their_mean_span": "0.09 eV, or 4% of the shifts' mean size"}, "clean_face's_top_atoms'_binding_energies_in_r²SCAN_eV": ["O bonded to H and 2 Al, 0.0 Å deep: 535.89", "O bonded to 4 Al, 2.2 Å deep: 534.48"], "structure": {"about": "In Å, with z along the outward normal. The atoms with lines are numbered, and the rest of the species and the slab's nearest atoms follow.", "cell_ang": [[12.576, 0.0, 0.0], [-6.288, 10.891, 0.0], [0.0, 0.0, 22.0]], "atoms": ["S1 0.00 0.00 0.00", "O2 -0.50 -1.35 -0.22", "O3 -0.88 1.03 -0.64", "C4 -0.13 0.33 1.73", "O5 -0.03 1.22 -2.99", "O 1.39 0.20 -0.38", "H 0.22 1.34 1.92", "H 0.49 -0.40 2.25", "H -1.17 0.23 2.02", "H 0.79 1.79 -3.00", "H -0.36 1.16 -2.01", "H -0.68 -1.62 -2.09", "Al 0.27 -0.42 -3.93", "H 1.86 -0.61 -2.10", "Al -1.57 1.73 -4.28", "H -2.51 0.89 -2.11", "H -1.61 3.00 -2.10", "H 2.88 1.38 -2.11", "O -1.77 3.18 -3.03", "O 1.37 0.59 -5.13", "O -1.12 0.13 -5.13", "O -2.67 0.76 -3.05", "O -0.36 2.86 -5.13", "O 2.66 1.64 -3.01", "O 1.78 -0.82 -3.04", "O 0.89 3.84 -3.03", "O -0.89 -1.45 -3.02", "H -1.64 -3.65 -2.11", "H 1.05 4.10 -2.12", "Al -0.65 4.33 -3.87", "Al 1.16 2.23 -6.00", "Al 2.96 0.14 -4.19"]}, "run_times": ["the ground state of a slab in VASP, in PBEsol and then r²SCAN and then HSE06, with its answer to a field (163 atoms): 3,688 s on 16 vCPUs (AMD EPYC).", "a core hole of a slab in VASP, in PBEsol and then r²SCAN and then HSE06, 5 runs (163 atoms): 924 to 1,934 s each on 16 vCPUs (AMD EPYC, Intel Xeon)."]}